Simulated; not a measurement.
{"formula": "Ag3BiF7", "space_group": "Cm", "property": "dielectric response", "method": {"name": "r²SCAN finite displacements for the vibrations and the Born charges, by forces and Berry phases, and PBEsol+U (U = 5 eV on Ag) perturbation theory for the electronic permittivity, at 0 K, in its magnetic order", "program": "dft", "known_error": "In our tests on magnetic insulators, nearly all with a U, PBEsol's electronic permittivity on its own structures was typically 17% above the measured one (17 crystals, whose mean errors ran from 5 to 40%), and in CrN, where it stood in as it does here, both permittivities were about 35% above those of one measured film, but no tested crystal had a moment on a 4d or 5d metal."}, "notes": ["The values leave out spin–orbit coupling.", "The remaining notes are on the crystal's structure and ground state.", "r²SCAN can choose the wrong magnetic order, or give one to a crystal that really has none."], "caution": "Some of these results are doubtful; see the notes after them.", "structure": {"cell": {"a": 7.962, "b": 7.844, "c": 6.838, "beta": 126.21}, "sites": [["Ag", "2a", 0, 0, 0], ["Ag", "4b", 0.0131, 0.2405, 0.5023], ["Bi", "2a", 0.5306, 0, 0.9719], ["F", "2a", 0.2182, 0, 0.8634], ["F", "2a", 0.5811, 0, 0.6328], ["F", "2a", 0.9181, 0, 0.2888], ["F", "4b", 0.0873, 0.2947, 0.2296], ["F", "4b", 0.4001, 0.2482, 0.7408]], "relaxed_in": "r²SCAN", "starting_structure": "a calculated one from the Alexandria database"}, "values": {"static_permittivity": null, "electronic_permittivity": null, "ionic_permittivity": null, "refractive_index": null, "principal_refractive_indices": null, "birefringence": null, "reflectance_below_the_gap": null, "electronic_polarisability_Å3_per_formula_unit": null, "static_permittivity_tensor": null, "electronic_permittivity_tensor": null, "born_charges_e": null, "infrared_active_frequencies_cm-1": null, "permittivity_that_each_adds": null, "other_optical_frequencies_cm-1": null, "highest_polar_longitudinal_frequency_cm-1": null}, "ground_state": {"method": "r²SCAN", "program": "dft", "energy_above_hull_meV_per_atom": 39, "magnetic_order": "antiferromagnetic", "kind_of_order_is_decided_in_this_method": false}, "notes_on_the_results": {"notes": ["Perturbation theory here doesn't take r²SCAN with spin, so the electronic permittivity is PBEsol+U's, on the same structure. HSE06 gave no electronic permittivity. The response to a field didn't converge with the k-points of our usual mesh, and no finer one was run. So PBEsol stood in for HSE06, with a U of 5 eV on Ag. In our tests PBEsol+U's value was 8 to 34% above HSE06's in seven magnets, and 81% in one with a narrow gap, so it doesn't compare well with another crystal's in HSE06.", "The numbers that follow are only as calculated, and are too unsure to count as results. In PBEsol+U the least direct gap is only 0.30 eV, just under our limit of 0.3 eV, below which the response to a field may not be converged.", "Electronic permittivity ε∞, with the ions held: 16.92 along b, and from 3.53 to 4.85 in the plane of a and c, with a mean of 8.43. Well below the gap and above the vibrations, the mean gives a refractive index of 2.903, and the birefringence is 2.235.", "Born charges in e, as means over directions, with their range over an element's sites: Ag +1.44 to +1.55, Bi +3.82, F −2.16 to −0.01.", "Static permittivity, with the ions free and the cell held: 33.0 along b, and from 9.47 to 14.0 in the plane of a and c, with a mean of 18.8. Of the 10.4 that the ions add to the mean permittivity, 1.71 comes from the vibration at 248 cm⁻¹ (kinetic energy 97% F), 1.20 from that at 76 cm⁻¹ (53% Ag and 42% F) and 1.13 from that at 157 cm⁻¹ (57% F and 37% Ag). The lowest vibration that adds 0.1 or more is at 36 cm⁻¹ (67% Ag and 31% F), and adds 0.53. The polar vibrations' mean frequency, weighted by what each adds and taken over inverse squares, is 96 cm⁻¹.", "Optical vibrations at Γ, without the longitudinal shift, run from 36 to 440 cm⁻¹, and number 30. The lowest optical vibration's kinetic energy is 67% Ag and 31% F, and the highest one's 96% F. With the field that a long polar wave brings, the highest frequency in any direction is 463 cm⁻¹.", "A comparison in PBEsol, with a U of 5 eV on Ag, on the crystal relaxed again, gave no result. In PBEsol+U the least direct gap is only 0.18 eV, under our limit of 0.3 eV, below which the response to a field may not be converged. That relaxation, and any run in PBEsol with phonons or Berry phases, count in this record's times, but not in its values.", "The remaining notes are on the crystal's structure and ground state.", "The magnetic order is undecided, since the lowest states are too close to rank with confidence.", "The gap depends on the order: in r²SCAN and on the same k-points, another state, with a net moment of 1.0 μB per formula unit, has a gap that is 0.18 eV narrower.", "Without a U, the gap in r²SCAN of a compound with moments on an open d shell can be several times too narrow."]}, "run_times": {"this_property": ["r²SCAN finite-difference Γ-point phonons with their ground state (22 atoms, 120 k-points, spin-polarised): 85 min on 16 vCPUs (Intel Xeon).", "r²SCAN single point with Berry-phase polarisation, 39 runs (22 atoms, 196 k-points, spin-polarised): 43 s to 3.1 min each on 16 vCPUs, summing to 73 min.", "HSE06 single point (22 atoms, 30 k-points, spin-polarised): 1.7 min on 16 vCPUs (Intel Xeon).", "HSE06 DFPT permittivity and Born charges with their ground state (22 atoms, 30 k-points, spin-polarised): 56 min on 32 vCPUs (Intel Xeon).", "PBEsol+U single point, 6 runs (22 atoms, spin-polarised): from 11 s (16 k-points, light settings) to 24 s (30 k-points) on 4 vCPUs, summing to 1.9 min.", "PBEsol+U single point, 2 runs (22 atoms, spin-polarised): 29 s (128 k-points) and 39 s (120 k-points) on 16 vCPUs.", "PBEsol+U search for the lowest filling of the orbitals, 3 runs (22 atoms, 8 k-points, spin-polarised, light settings): 16 to 28 s each on 4 vCPUs, summing to 68 s.", "PBEsol+U single point with band energies, 4 runs (22 atoms, 120 k-points, spin-polarised): from 36 s (bands at 10 k-points) to 80 s (bands at 134 k-points) on 16 vCPUs, summing to 3.9 min.", "PBEsol+U DFPT permittivity and Born charges with their ground state (22 atoms, 120 k-points, 640-point k-mesh for the field's response in a reduced basis, spin-polarised): 25 min on 32 vCPUs (Intel Xeon).", "PBEsol+U relaxation, 3 runs (22 atoms, spin-polarised): from 32 s (75 k-points, 5 steps) to 37 s (64 k-points, 9 steps) on 16 vCPUs (AMD EPYC), summing to 1.7 min.", "Together these used 88 vCPU-hours."]}}